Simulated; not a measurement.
{"formula": "Pb3V2O8", "space_group": "R-3m", "property": "refractive index and optical absorption", "method": {"name": "r²SCAN by independent particles, moved to HSE06's gap, without excitons, local fields, phonons or spin–orbit coupling", "program": "dft", "known_error": "In our tests on 54 crystals with direct gaps over 1.2 eV, it missed the refractive index measured below the gap by 3% on average, while Abbe numbers were about a quarter too high, and absorption near the edge was often only half the measured."}, "notes": ["The onsets share the error of HSE06's gap. In our tests on 35 oxides of early transition metals to which it gave over 4 eV, HSE06's gap was always wider than the measured one, mostly an edge of absorption, by 1.0 eV on average.", "Coordinates of k are in the reciprocal axes of the conventional cell.", "The remaining notes are on the crystal's structure and ground state.", "A real form can lie above another if it is made at high pressure or temperature. DFT can also misrank two forms, as r²SCAN puts rutile above anatase, and hcp Co above bcc.", "In our tests on thirteen oxides of pentavalent V, the gap in r²SCAN was from 13% narrower than the measured one to 30% wider, and more often wider.", "With spin–orbit coupling a gap in r²SCAN is usually too narrow, so it needn't be nearer the real one than the gap without."], "caution": "Some of these results are doubtful; see the notes after them.", "structure": {"cell": {"a": 5.7, "c": 20.129}, "sites": [["Pb", "3a", 0, 0, 0], ["Pb", "6c", 0, 0, 0.2015], ["V", "6c", 0, 0, 0.4047], ["O", "6c", 0, 0, 0.3208], ["O", "18h", 0.1643, 0.8357, 0.5669]], "relaxed_in": "r²SCAN", "starting_structure": "a calculated one from the Materials Project"}, "values": {"refractive_index_at_long_wavelengths": 2.31, "electronic_permittivity": 5.35, "refractive_index_at_589_nm": 2.4, "refractive_index_at_589_nm_by_polarisation": {"across c": 2.39, "along c": 2.42}, "birefringence_at_long_wavelengths": 0.036, "birefringence_at_589_nm": 0.029, "abbe_number": 21, "onset_of_direct_absorption_at_1_per_μm_eV": 4.37, "onset_above_band_gap_eV": 0.07, "onset_of_direct_absorption_at_10_per_μm_eV": 4.46, "direct_absorption_at_589_nm_per_μm": 0, "efficiency_of_an_ideal_solar_cell_0.5_μm_thick_by_direct_absorption_percent": 0.0}, "ground_state": {"method": "r²SCAN", "program": "dft", "energy_above_hull_meV_per_atom": 22, "magnetic_order": "none"}, "notes_on_the_results": {"notes": ["Every transition is moved up by 0.92 eV, which makes the least direct gap 4.35 eV, as in HSE06. The band gap in HSE06 is 4.31 eV, and without phonons nothing is absorbed between the two.", "The transition across r²SCAN's least direct gap, at the zone-boundary point k = (0, 0, 1.5), is allowed: its Kane energy 2|p|²/m is 1.42 eV, as a mean over polarisations (2.1 across c and 0.00 along c). That is summed over the 2 transitions within about 0.03 eV of the lowest.", "The polarisations' onsets lie close together: their spread, from where one reaches 1 per μm to where all do, is 0.07 eV.", "Up to 11 eV, the mean ε₂, smoothed by 0.1 eV, has a peak of 11 at 7.5 eV.", "Spin–orbit coupling, which is left out, narrows the least direct gap by 0.29 eV, and may move the onsets by as much.", "The remaining notes are on the crystal's structure and ground state.", "The crystal lies 22 meV per atom above another structure of this formula, one from the Materials Project in space group P2_1/c."]}, "run_times": {"this_property": ["HSE06 single point with band energies (13 atoms, 36 k-points, bands at 5 k-points): 22 s on 16 vCPUs (AMD EPYC).", "r²SCAN single point with independent-particle optics (13 atoms, 108 k-points, 109 bands, k·p interpolation between the k-points): 47 s on 4 vCPUs (AMD EPYC).", "r²SCAN single point with independent-particle optics (13 atoms, 108 k-points, 1 k-point for the optics, 32 empty bands): 12 s on 4 vCPUs (AMD EPYC).", "Together these used 9.8 vCPU-minutes."]}}